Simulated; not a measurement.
{"formula": "Ce3Os", "space_group": "Pnma", "property": "orbital make-up of the electronic states", "method": {"name": "r²SCAN, with Löwdin's projections of the states", "program": "our DFT code", "known_error": "In our tests on 61 crystals, our DFT code and VASP agreed within 0.05 eV on a centre and 1 point on a share nine times in ten, but another choice of orbitals often changes a share by 10 to 60% of itself, and typically moves a centre by 0.1 eV, or by 0.3 for an early metal's d and 0.7 for a metal's p."}, "notes": ["Our DFT code projects the states on free atoms' orbitals, made orthogonal by Löwdin's method, and our own script averages over energy, so counts and shares are approximate.", "A shell's centre is the mean energy of the middle 80% of its filled states, over all its element's atoms, and its marks are the means around their 10% and 90% points. Its count includes its share of the bonds, so a formally empty shell has one too.", "Energies are from the Fermi level, and states are counted down to −12 eV, or −17 for Ce 5d. A shell may have gaps between its marks, so its centre is a mean and needn't be a level. Weight in a distant band can pull a mark far out, and the centre too.", "Densities of states are of both spins, and are converged to about 5%, except beside narrow peaks and in dips. Those at the Fermi level are averaged over about 0.1 eV, so beside a steep edge they take in its tail.", "The rest of the states lies in shells that aren't named, such as most elements' outer s, or in no orbital, as between the atoms. Most metals' empty p shells aren't projected on, so their neighbours' counts and shares take in part of that weight.", "The d shell of Ce is wide enough to take in part of the neighbours' states, so its weight in the filled states and at the Fermi level can be too high.", "These states are calculated without spin–orbit coupling, which would split Ce 4f and Os 5d.", "The remaining notes are on the crystal's structure and ground state.", "r²SCAN leaves the 4f electron of trivalent Ce at the Fermi level, which can make an insulator a metal. A partly filled 4f shell has several states in r²SCAN, and a calculation can end in one that is up to 0.1 eV per atom above the lowest.", "r²SCAN can give a metal moments that are too large, or that the real one lacks, and can choose the wrong order."], "structure": {"cell": {"a": 7.2, "b": 9.82, "c": 6.395}, "sites": [["Ce", "4c", 0.0573, 0.25, 0.1373], ["Ce", "8d", 0.165, 0.0654, 0.6613], ["Os", "4c", 0.374, 0.25, 0.9549]], "relaxed_in": "r²SCAN", "starting_structure": "a calculated one from the Materials Project"}, "values": {"filled_shells": {"Ce 5d": {"electrons_per_atom": 2.3, "centre_eV": -1.72, "lower_mark_eV": -3.3, "upper_mark_eV": -0.3}, "Ce 4f": {"electrons_per_atom": 1.1, "centre_eV": -0.53, "lower_mark_eV": -2.2, "upper_mark_eV": -0.1}, "Os 5d": {"electrons_per_atom": 6.9, "centre_eV": -2.42, "lower_mark_eV": -3.1, "upper_mark_eV": -1.5}}, "states_at_the_fermi_level_per_eV_per_atom": 1.74, "mean_states_per_eV_per_atom_in_ranges_from_the_fermi_level": {"−1.5 to 0 eV": 1.25, "−0.3 to 0 eV": 2.0, "0 to 0.3 eV": 1.98, "0 to 1.5 eV": 5.39}, "shares_at_the_fermi_level_percent": {"Ce 4f": 60, "Ce 5d": 30, "Os 5d": 4, "the rest": 7}, "states_at_the_fermi_level_per_eV_per_atom_of_its_element": {"Ce 5d": 0.69, "Ce 4f": 1.39, "Os 5d": 0.25}}, "ground_state": {"method": "r²SCAN", "program": "our DFT code", "energy_above_hull_meV_per_atom": 16, "magnetic_order": "ferromagnetic"}, "notes_on_the_results": {"notes": ["Within 1.5 eV of the Fermi level the density of states, per eV and atom and averaged over about 0.1 eV, is highest (9.27) at +1.30 eV. Within 1.5 eV of the Fermi level it is lowest (0.50) at the lower end of that range."]}, "run_times": {"this_property": ["Our DFT code, r²SCAN single point with density of states (16 atoms, 120 k-points, 693-point k-mesh for the density of states, spin-polarised): 5.8 min on 16 vCPUs (AMD EPYC)."]}}